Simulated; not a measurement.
{"formula": "TiPtGa", "space_group": "P6_3/mmc", "property": "electron–phonon coupling and superconductivity", "method": {"name": "An attempt at harmonic phonons and their coupling to the electrons by linear response in r²SCAN, without spin–orbit coupling, and then at the isotropic Eliashberg equations, with an assumed μ* of 0.13, the conventional value (arXiv:cond-mat/9604124), which we take at the phonons' root mean square energy", "program": "dft", "known_error": "In our tests on 39 superconductors it gave 0.3 to 5.5 times the measured transition temperature, and typically 1.3 times, on 20 its λ was typically 1.5 times the value inferred from experiment, and a few metals that hardly superconduct, or don't, got transitions of up to 12 K."}, "notes": ["Spin–orbit coupling is left out, which may matter with Pt.", "The remaining notes are on the crystal's structure and ground state.", "A real form can lie above another if it is made at high pressure or temperature. DFT can also misrank two forms, as r²SCAN puts rutile above anatase, and hcp Co above bcc."], "caution": "Some of these results are doubtful; see the notes after them.", "values": {"electron_phonon_coupling_lambda": null, "superconducting_temperature_K": null}, "structure": {"cell": {"a": 4.365, "c": 5.558}, "sites": [["Ti", "2a", 0, 0, 0], ["Pt", "2c", "1/3", "2/3", 0.25], ["Ga", "2d", "1/3", "2/3", 0.75]], "relaxed_in": "r²SCAN", "starting_structure": "a calculated one from the Materials Project"}, "ground_state": {"method": "r²SCAN", "program": "dft", "energy_above_hull_meV_per_atom": 17, "magnetic_order": "antiferromagnetic"}, "notes_on_the_results": {"notes": ["No value is given. The ground state has moments, which a run in PBEsol didn't keep, and this calculation is of the crystal without them.", "The run's numbers follow all the same. They may be far off.", "The DFT code relaxed the crystal again in r²SCAN, where its volume is 0.7% smaller and its cell's proportions change by 2%. Linear response gave its harmonic phonons and their coupling to the electrons, on a mesh that stands for a supercell 13 Å wide. The electrons' smearing of 0.4 eV, with which the phonons were calculated, can hide a weak charge-density wave. For the sums over the Fermi surface, the phonons and their coupling were interpolated onto a much denser mesh.", "Coupling: λ = 0.49, with 0.53 states per eV per atom at r²SCAN's Fermi level. The phonons that couple have a logarithmic mean of 15.4 meV and a root mean square of 18.5 meV, so λ⟨ω²⟩ = 168 meV². That product goes inversely as the mass of the atoms that move, so it weighs light atoms most, and compares the strength of scattering only between crystals of like masses. The highest phonon is 35.7 meV.", "Phonons under 15.4 meV give half of λ. By wavevector, the 41% of the zone that couples most strongly gives half. The three lowest of the 18 branches give 24%. By the atoms that move, Ti gives 0.16, Pt gives 0.20 and Ga gives 0.13.", "Transition: the isotropic Eliashberg equations give 1.1 K with an assumed repulsion of μ* = 0.13 at the phonons' root mean square energy, 1.8 K with 0.10 and 0.52 K with 0.16. McMillan's formula gives 1.2 K, and Allen and Dynes's 1.2 K.", "The anisotropic equations, which let the gap vary over the Fermi surface as it can in a clean crystal, and follow the density of states away from the Fermi level, give 1.1 K. At a quarter of that temperature, the middle 90% of the states at the Fermi level have gaps of 0.14 to 0.19 meV, a spread of 35% of their mean.", "The coupling makes the electrons 1 + λ = 1.49 times as heavy, and with that their heat capacity over the temperature is γ = 5.63 mJ/(mol K²) per formula unit. The bands alone give a plasma energy of E = 5.7 eV and a Fermi speed of v = 0.59 × 10⁶ m/s, in the mean over directions. Without defects, the London penetration depth is then ħc√(1 + λ)/E = 43 nm. Mitrović's fit gives a superconducting gap of Δ = 0.16 meV for the isotropic transition, and so a coherence length of ħv/(πΔ(1 + λ)) = 519 nm.", "With an eighth of the points on the mesh for the Fermi surface, λ comes out within 1%, and the transition within 0.1 K. The full mesh's density of states is within 3% of the converged one. The phonons' own mesh wasn't refined. The phonons were calculated directly at none of the wavevectors that would double the primitive cell, so an instability there could be missed.", "The remaining notes are on the crystal's structure and ground state.", "The crystal lies 17 meV per atom above another structure of this formula, one built by analogy with a form of HfPtGa, in space group P-62c.", "DFT often gives a metal weak moments that the real one lacks, so this one's may not be real.", "In its magnetic order, a distortion shifts atoms by up to 0.02 Å, which is averaged out in the structure that is given."]}, "run_times": {"this_property": ["r²SCAN single point, 2 runs (6 atoms): 3 s (108 k-points) and 9 s (1,089 k-points) on 4 vCPUs (AMD EPYC).", "r²SCAN relaxation, 2 runs (6 atoms): 11 s (567 k-points, 5 steps) and 15 s (1,089 k-points, 6 steps) on 4 vCPUs (AMD EPYC).", "r²SCAN DFPT electron–phonon coupling with its ground state, Boltzmann resistivity and Eliashberg equations (6 atoms, 9×9×9 k-mesh, 3×3×3 q-mesh, 20×20×20 fine k- and q-mesh): 11 min on 60 vCPUs (Intel Xeon).", "Together these used 11 vCPU-hours."]}}